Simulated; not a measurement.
{"step": "CH2C(C)O* + O* → CHC(C)O* + OH*", "face": "Mo(110)", "about": "Part of a network of reactions for the thermal atomic layer deposition of Mo on itself. The slab was cut from the crystal at rev-vdW-DF2's lattice (a = 3.149 Å), and is 6.7 Å thick, with its lowest 50% of atoms held. In rev-vdW-DF2's tests of this slab with Cl, CO and an adatom, a finer k-mesh than the energies' moved an energy of adsorption by up to 0.03 eV (1.5%), a wider cell (where the site was the same) by 0.02 eV (0.8%), and more held layers by 0.02 eV (0.9%), where the percentages are of those energies' mean size. ", "method": "Plane-wave PAW DFT in our DFT code. rev-vdW-DF2 made the structures and vibrations, from starts that learned potentials proposed, and r²SCAN+rVV10, optB88-vdW and RPBE are single points on those structures. optB88-vdW is close kin to rev-vdW-DF2, so their agreement shows little, and RPBE has no dispersion, so it binds large fragments too weakly. A star marks what is adsorbed. Each fragment is alone in its cell on a clean face, where a film that grows is crowded and rough. Energies are electronic, with no zero-point energy unless they say so. The slab is Mo64, with its lowest 32 atoms held, in a cell of 1.12 nm² by 22.5 Å, with a dipole correction. Its k-mesh is 2×2 shifted for structures and 3×3 for energies, which are extrapolated from a Gaussian smearing of 0.2 eV. Each energy had a search for lower electronic states. rev-vdW-DF2's also tested for a magnet, and the other methods have spin only where it found one. Wavenumbers are with the slab held still, so by the reduced mass the stretch of a bond to one of its atoms is too low, by up to about half where that atom is much the lighter. Reactants and products are each at their lowest found, and apart, from runs that aren't among those timed here. Atoms count as bonded within 1.22 times the sum of their covalent radii plus 0.1 Å, and hollows of different stacking aren't told apart.", "search": "The learned potential PET-MAD began 18 scans and 40 guesses with the bonds half made, and refined the lowest, which it also tried at 24 other places. Another learned potential climbed from 32 copies of the lowest tops. DFT tried 2 of the lowest paths, and a lower one may exist. Moves between sites and conformers are taken to be faster than the step. One calculator jumped between all these structures, which is the likely cause of any warning on its trajectory's energy.", "known_errors": ["Against 15 barriers of small molecules on Ru, Rh, Ir and NiAl, derived from measurements (three are those of functionals that match molecular beams, one of them RPBE), the mean absolute error was 0.41 eV (46% of the mean size) in rev-vdW-DF2, 0.50 (55%) in r²SCAN+rVV10, 0.35 (39%) in optB88-vdW and 0.16 (18%) in RPBE. On average rev-vdW-DF2 put the 7 from the gas 0.56 eV (77%) too low, the 5 splittings on the surface 0.29 eV (31%) too low and the 3 recombinations 0.28 eV (22%) too high. In rev-vdW-DF2, 29 differences between them of over 0.2 eV (0.87 on average) were 58% off, and 86% had the right sign. So rev-vdW-DF2 missed our pass mark (0.2 eV and 25%, with differences under 50% off and 85% right in sign). RPBE met it. Trends between faces are barely tested. No measured case had a halogen, a precursor or a large ligand, or was on Mo or a silicide.", "A random 162 steps were searched again on PET-MAD alone, about three times as hard and from another seed. In rev-vdW-DF2 its top was over 0.1 eV lower (about 14% of a typical barrier) in 24, and that much higher in 11. Only 10 of the lower ones were converged saddles that lead to the products, and those were at most 0.5 eV lower.", "As a test of the program alone, VASP made r²SCAN+rVV10 single points on the same structures for 1099 steps of smaller fragments without spin. Its barriers differed from our DFT code's by a mean 0.004 eV (0.6% of their mean size), and by at most 0.03."], "outcome": "The top is a saddle that was converged on DFT's forces, with a negative curvature along its mode. DFT relaxations from its two sides gave the structures before and after it. Those could stop at 0.05 eV/Å, so either may be a shelf and no true minimum.", "top_above_the_reactants_eV": {"rev-vdW-DF2": 1.75, "r²SCAN+rVV10": 1.78, "optB88-vdW": 1.86, "RPBE": 1.9, "range": "0.15 eV, 8% of their mean size (0.11 eV without RPBE)"}, "reaction_energy_eV": {"rev-vdW-DF2": 1.21, "r²SCAN+rVV10": 1.19, "optB88-vdW": 1.31, "RPBE": 1.32, "range": "0.13 eV, 10% of their mean size (0.12 eV without RPBE)", "signs": "agree"}, "rates": {"about": "By transition-state theory, at kT/h over the highest in free energy of the top and the two sides, with no tunnelling, diffusion or count of equivalent paths. Where two fragments meet, a constant is per site, and is to be multiplied by both coverages. The adsorbate's atoms vibrate harmonically on a rigid slab, with imaginary modes and those under 50 cm⁻¹ raised to that, which understates the entropy of what is loosely bound.", "°C": [200, 300, 400], "forward": {"rev-vdW-DF2_zero_point_change_to_the_top_eV": -0.15, "rev-vdW-DF2_prefactor_over_the_top_at_300_°C_per_s": "4.4e+12", "log10_rate_constant_per_s": {"rev-vdW-DF2": [-4.5, -1.5, 0.7], "r²SCAN+rVV10": [-4.8, -1.7, 0.5], "optB88-vdW": [-5.6, -2.4, -0.1], "RPBE": [-6.1, -2.8, -0.5], "range": [1.6, 1.3, 1.2], "range_without_RPBE": [1.1, 0.9, 0.8]}}, "backward": {"rev-vdW-DF2_zero_point_change_to_the_top_eV": -0.08, "rev-vdW-DF2_prefactor_over_the_top_at_300_°C_per_s": "3.9e+12", "log10_rate_constant_per_s": {"rev-vdW-DF2": [7.6, 8.5, 9.1], "r²SCAN+rVV10": [7.1, 8.1, 8.7], "optB88-vdW": [7.6, 8.5, 9.1], "RPBE": [7.3, 8.2, 8.8], "range": [0.5, 0.4, 0.4], "range_without_RPBE": [0.5, 0.4, 0.4]}}}, "in_rev-vdW-DF2": {"apart": {"CH2C(C)O*": "C to 3 Mo; C to 1 Mo (×2); O to 2 Mo", "O*": "O to 3 Mo", "CHC(C)O*": "C to 3 Mo (×3); O to 2 Mo", "OH*": "O to 3 Mo"}, "along_the_path": {"before": {"eV_against_the_top_on_the_structures_mesh": -1.7, "parting_C3–H5_Å": 1.09, "forming_H5–O7_Å": 2.5, "bonded": "C to 3 Mo; C to 2 Mo; C to 1 Mo; O to 2 Mo; O to 3 Mo"}, "top": {"eV_against_the_top_on_the_structures_mesh": 0.0, "parting_C3–H5_Å": 1.68, "forming_H5–O7_Å": 1.11, "bonded": "C to 3 Mo; C to 2 Mo (×2); H to 1 Mo; O to 2 Mo; O to 3 Mo"}, "after": {"eV_against_the_top_on_the_structures_mesh": -0.26, "parting_C3–H5_Å": 2.87, "forming_H5–O7_Å": 0.97, "bonded": "C to 3 Mo; C to 2 Mo (×2); O to 2 Mo; O to 3 Mo"}}, "at_the_top": {"bonds_to_the_slab_Å": {"C1–Mo(s)": [2.04, 2.18, 2.31], "C2–Mo(s)": [2.26, 2.59], "C3–Mo(s)": [2.25, 2.31], "H5–Mo(s)": [2.17], "O6–Mo(s)": [2.12, 2.17], "O7–Mo(s)": [2.1, 2.12, 2.29]}, "own_bonds_Å": {"C1–C2": 1.43, "C2–C3": 1.46, "C3–H4": 1.1, "C2–O6": 1.4, "H5–O7": 1.11}, "bader_charge_e": -2.65, "bader_charges_e": {"C1": -0.8, "C2": 0.36, "C3": -0.56, "H4": 0.05, "H5": 0.5, "O6": -1.05, "O7": -1.16}, "work_function_eV": {"clean": 4.84, "with_it": 4.86}, "d_band_centre_of_the_bonded_atoms_when_clean_eV": -0.21, "largest_move_of_a_slab_atom_Å": 0.22, "wavenumbers_cm-1": "781i 194 243 282 322 386 400 422 464 497 580 625 628 694 833 985 1050 1082 1196 1669 3013", "structure_Å": "C1 0.00 0.00 1.41; C2 -0.21 1.34 1.86; C3 -1.49 2.03 1.90; H4 -2.24 1.62 2.59; H5 -0.99 3.64 2.01; O6 0.96 2.11 1.73; O7 -0.55 4.47 1.43; Mo(s) -0.26 -1.59 0.14; Mo(s) -1.35 0.91 -0.04; Mo(s) 1.64 0.95 0.09; Mo(s) -2.17 3.44 0.20; Mo(s) 0.76 3.51 0.07; Mo(s) -0.33 6.07 0.09"}}, "run_times": ["a search for a fragment's poses with the learned potential PET-MAD (70 atoms): 301 s on 16 vCPUs (AMD EPYC).", "a search for a step's saddles with the learned potential PET-MAD (71 atoms): 692 s on 16 vCPUs (AMD EPYC).", "rev-vdW-DF2 search for a saddle and its ends in our DFT code, with the learned potential PET-MAD choosing the steps (71 atoms): 683 s on 16 vCPUs (AMD EPYC).", "rev-vdW-DF2 relaxation of a slab in our DFT code (64 atoms): 29 s on 16 vCPUs (AMD EPYC).", "rev-vdW-DF2 single point on a slab in our DFT code, with a search for lower electronic states, 3 runs (64 to 71 atoms): 19 to 399 s each on 16 vCPUs (AMD EPYC).", "r²SCAN+rVV10 single point on a slab in our DFT code, with a search for lower electronic states, 2 runs (64 to 71 atoms): 123 to 202 s each on 16 vCPUs (AMD EPYC).", "optB88-vdW single point on a slab in our DFT code, with a search for lower electronic states, 2 runs (64 to 71 atoms): 37 to 65 s each on 16 vCPUs (AMD EPYC).", "RPBE single point on a slab in our DFT code, with a search for lower electronic states, 2 runs (64 to 71 atoms): 32 to 64 s each on 16 vCPUs (AMD EPYC).", "searches for saddles and their ends with a learned potential, and not DFT (71 atoms): 13 s on one shared H100.", "rev-vdW-DF2 force constants of an adsorbate by finite differences in our DFT code, 2 runs (71 atoms): 268 to 576 s each on 16 vCPUs (AMD EPYC)."]}